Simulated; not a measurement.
{"formula": "Ba2Pt3O8", "space_group": "R-3m", "property": "refractive index and optical absorption", "method": {"name": "r²SCAN by independent particles, moved to HSE06's gap, without excitons, local fields, phonons or spin–orbit coupling", "program": "dft", "known_error": "In our tests on 54 crystals with direct gaps over 1.2 eV, it missed the refractive index measured below the gap by 3% on average, while Abbe numbers were about a quarter too high, and absorption near the edge was often only half the measured."}, "notes": ["The onsets share the error of HSE06's gap. We have no test on such crystals, and in our tests on nine compounds of Pd, Pt or Ir without moments, none an oxide, fluoride or chloride, HSE06 missed the measured gap by 0.3 eV on average, either way.", "Coordinates of k are in the reciprocal axes of the conventional cell."], "caution": "Some of these results are doubtful; see the notes after them.", "values": {"refractive_index_at_long_wavelengths": 2.22, "electronic_permittivity": 4.92, "refractive_index_at_589_nm": 2.34, "refractive_index_at_589_nm_by_polarisation": {"across c": 2.45, "along c": 2.12}, "birefringence_at_long_wavelengths": 0.245, "birefringence_at_589_nm": 0.332, "abbe_number": null, "onset_of_direct_absorption_at_1_per_μm_eV": 2.99, "onset_above_band_gap_eV": 1.03, "onset_of_direct_absorption_at_10_per_μm_eV": 4.48, "direct_absorption_at_589_nm_per_μm": 0, "efficiency_of_an_ideal_solar_cell_0.5_μm_thick_by_direct_absorption_percent": 10.0}, "structure": {"cell": {"a": 6.393, "c": 17.169}, "sites": [["Ba", "6c", 0, 0, 0.3576], ["Pt", "9d", 0.5, 0, 0.5], ["O", "6c", 0, 0, 0.112], ["O", "18h", 0.1458, 0.8542, 0.2274]], "relaxed_in": "r²SCAN", "starting_structure": "a calculated one, made by putting other elements into a structure from the Materials Project or the Crystallography Open Database and relaxing it with the learned potential PET-OMat"}, "ground_state": {"method": "r²SCAN", "program": "dft", "energy_above_hull_meV_per_atom": 60, "magnetic_order": "none"}, "notes_on_the_results": {"notes": ["Every transition is moved up by 1.42 eV, which makes the least direct gap 2.11 eV, as in HSE06. The band gap in HSE06 is 1.96 eV, and without phonons nothing is absorbed between the two.", "The transition across r²SCAN's least direct gap, at a point near k = (0.07, 0.07, 0), is forbidden or nearly so: its Kane energy 2|p|²/m is under 0.01 eV. No transition at that point up to 3.0 eV higher has a mean Kane energy of 1 eV.", "Direct absorption that is under 1 per μm, but can still matter in a thick piece, begins at the least direct gap of 2.11 eV.", "Some polarisation reaches 1 per μm at 2.14 eV, but from 2.33 to 2.79 eV none does, and only at 2.99 eV do they all. By axis, it is first reached at 2.14 eV across c and 2.99 eV along c. In between, the strongest absorption falls back to 0.74 per μm, at 2.60 eV.", "Up to 9 eV, the mean ε₂, smoothed by 0.1 eV, has peaks of 7.4 at 6.4 eV, 4.9 at 7.6 eV and 5.5 at 8.4 eV.", "The mean index rises by 0.0501 from 656 to 486 nm, for an Abbe number of 26.8, which doesn't count, since the crystal absorbs at or near those wavelengths.", "Sunlight (AM1.5G) offers 15.5 mA/cm² above the band gap of 1.96 eV, of which a film 500 nm thick on a mirror, with no reflection at its front, absorbs 6.6 by direct transitions. With only the radiative loss of a perfect absorber with that gap, a film's efficiency would be 10.0%. That is as uncertain as the absorption near the edge.", "The shift exceeds the gap that it corrects, so the strength of the absorption near the edge is uncertain. If p, d or f levels of Pt form a band edge, spin–orbit coupling mixes them, which can brighten a weak or forbidden transition, though not one that parity forbids, and can shrink the spread between polarisations.", "Spin–orbit coupling, which is left out, widens the least direct gap by 0.10 eV, and may move the onsets by as much.", "A weaker band lies below the main absorption, and the onset at 1 per μm may be either's.", "The remaining notes are on the crystal's structure and ground state.", "Another structure of this formula, one from Alexandria in space group C2/m, lies 25 meV per atom below the crystal.", "In our tests on compounds of Rh, Ir, Pd, Pt or Au with oxygen or a halogen, so narrow a gap in r²SCAN was typically 45 to 65% narrower than HSE06's, which may itself be too wide."]}, "run_times": {"this_property": ["HSE06 single point with band energies (13 atoms, 108 k-points, bands at 4 k-points): 35 s on 16 vCPUs (AMD EPYC).", "r²SCAN single point with independent-particle optics (13 atoms, 196 k-points, 129 bands, k·p interpolation between the k-points): 57 s on 4 vCPUs (AMD EPYC).", "r²SCAN single point with independent-particle optics (13 atoms, 196 k-points, 1 k-point for the optics, 43 empty bands): 17 s on 4 vCPUs (AMD EPYC).", "Together these used 14 vCPU-minutes."]}}